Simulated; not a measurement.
{"formula": "ZnMn2F6", "space_group": "P4_2/mnm", "property": "refractive index and optical absorption", "method": {"name": "r²SCAN+U by independent particles, moved to HSE06's gap, without excitons, local fields, phonons or spin–orbit coupling", "program": "dft", "known_error": "We have no test on magnets, and in our tests on 54 other crystals with direct gaps over 1.2 eV, it missed the refractive index measured below the gap by 3% on average."}, "notes": ["In a magnet one shift for all transitions is crude, and those within an ion's own shell, which colour many such crystals, are missing.", "The onsets share the error of HSE06's gap. We have no test on such salts of divalent manganese, and in our tests on ten ionic halides without moments, to which it gave 4 to 6 eV, HSE06 was 1.1 to 2.6 eV narrower than the measured band gap.", "The remaining notes are on the crystal's structure and ground state.", "In our tests on five chlorides and bromides, the gap in r²SCAN with a U was up to 1.5 eV too narrow. We have tested no fluoride, whose gap may be several eV too narrow.", "r²SCAN+U can choose the wrong magnetic order, or give one to a crystal that really has none."], "values": {"refractive_index_at_long_wavelengths": 1.5, "electronic_permittivity": 2.26, "refractive_index_at_589_nm": 1.52, "refractive_index_at_589_nm_by_polarisation": {"across c": 1.51, "along c": 1.53}, "birefringence_at_long_wavelengths": 0.024, "birefringence_at_589_nm": 0.024, "abbe_number": 69, "onset_of_direct_absorption_at_1_per_μm_eV": 5.42, "onset_above_band_gap_eV": 0.85, "onset_of_direct_absorption_at_10_per_μm_eV": 7.04, "direct_absorption_at_589_nm_per_μm": 0, "efficiency_of_an_ideal_solar_cell_0.5_μm_thick_by_direct_absorption_percent": 0.0}, "structure": {"cell": {"a": 4.827, "c": 9.751}, "sites": [["Zn", "2a", 0, 0, 0], ["Mn", "4e", 0, 0, 0.3337], ["F", "4f", 0.2968, 0.2968, 0], ["F", "8j", 0.3077, 0.3077, 0.3392]], "relaxed_in": "r²SCAN+U (U = 1.7 eV on Mn)", "starting_structure": "a calculated one from the Alexandria database"}, "ground_state": {"method": "r²SCAN+U", "program": "dft", "energy_above_hull_meV_per_atom": 3, "magnetic_order": "antiferromagnetic"}, "notes_on_the_results": {"notes": ["Every transition is moved up by 1.21 eV, which makes the least direct gap 4.83 eV, as in HSE06. The band gap in HSE06 is 4.56 eV, and without phonons nothing is absorbed between the two.", "The transition across r²SCAN+U's least direct gap, at Γ, is forbidden or nearly so: its Kane energy 2|p|²/m is under 0.01 eV. The first transition at that point whose mean Kane energy is 1 eV or more lies 3.01 eV higher.", "Direct absorption that is under 1 per μm, but can still matter in a thick piece, begins at the least direct gap of 4.83 eV.", "Some polarisation reaches 1 per μm at 5.39 eV, and at 5.47 eV all of them do, a spread of 0.08 eV. By axis, it is first reached at 5.39 eV across c and 5.47 eV along c.", "Up to 12 eV, the mean ε₂, smoothed, has peaks of 0.60 at 7.2 eV, 0.84 at 8.5 eV and 2.0 at 10.4 eV."]}, "run_times": {"this_property": ["HSE06 single point with band energies (18 atoms, 32 k-points, bands at 1 k-point, spin-polarised): 53 s on 16 vCPUs (AMD EPYC).", "r²SCAN+U single point with independent-particle optics, 2 runs (18 atoms, 192 k-points, spin-polarised): 31 s (1 k-point for the optics, 51 empty bands) and 12 min (71 empty bands) on 16 vCPUs (AMD EPYC).", "Together these used 3.5 vCPU-hours."]}}